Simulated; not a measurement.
{"material": "amorphous Sc₀.₈Ti₀.₂O₁.₆ on InP", "family": "amorphous insulators on silicon, germanium and other cubic channels", "design": {"channel": "InP", "host": "Sc", "guest": "Ti", "share": 0.2, "nitrogen": 0}, "what": "one periodic stack of amorphous Sc₀.₈Ti₀.₂O₁.₆ and InP(001), with two interfaces", "formula": "In48Sc44Ti11O100P40", "method": "A stack is periodic, with two abrupt interfaces on InP(001), and has no native oxide, interlayer, hydrogen or fixed charge. Both of the channel's faces end in In. The insulator has just enough extra anions to take the electrons of the faces' cut bonds. The insulator was melted and quenched between the faces by the learned potential PET-MAD, with every mass set to 25 u, under restraints that keep the channel whole, its back bonds free of anions, the anions apart and the film unpolarised. Then r²SCAN relaxed it for up to about eight steps at one k-point, with the channel's inner planes held, and lined up the two sides by the potentials at their atoms. The insulator's edges are medians over 6 cells of the glass alone, which PET-MAD quenched and r²SCAN relaxed. They are from PBE0 with 1/ε∞ of exact exchange, in one snapshot of PET-MAD's zero-point and 300 K vibrations. The channel's edges are HSE06's at r²SCAN's lattice, with the valence edge raised as spin–orbit coupling raises r²SCAN's. The code is our DFT code, but for the channel's lattice and spin–orbit shift and the glass's ε∞, which are VASP's.", "check_against_measurements": {"summary": "This method failed its check, against internal photoemission from one group on 12 channels and photoemission from seven groups on silicon. Between channels, a change in the insulator's conduction edge over the channel's valence edge was 0.68 eV off (root mean square), where 0.5 was allowed and predicting no change gives 0.70. A change of insulator was 0.69 eV off for electrons, against 0.64, and 0.87 for holes, against 0.92. Without silica, both were about twice as far off as predicting no change. Against internal photoemission, the conduction edges of insulators other than silica lay 0.5 eV too low on silicon, on average, and 0.5 eV too high on germanium. Barriers for holes were 0.7 eV too high on average, and Al₂O₃'s and HfO₂'s on silicon 0.9 to 2.3 eV too high. Nine of the alloy channels weren't compared, SiGe among them. The channel's gap, which the barrier for electrons subtracts, is unchecked, as are the density, the permittivity and the bonds.", "properties": {}}, "caveats": ["The potential feels no long-range field, and it sets where the ions near the interface end up, and so the interface's dipole. Melting eight pairs again in r²SCAN moved their mean barriers by up to 0.7 eV, and the standard errors leave that out.", "A stack has a gap if r²SCAN gives it over 0.3 eV at its one k-point. The others are averaged in, and the mean is unsound if they are the majority.", "By our own rule, a cell is partly crystallised if its cations' strongest Bragg peak is over half a perfect crystal's. Glassy ones have 0.15 to 0.4 of it, and some lie between.", "The hybrid's gaps of these glasses can miss those of real films by about 2 eV either way. Silica's is 9.9 eV against a measured 8.9 (Afanas'ev and Stesmans, 2000)."], "this_stack": {"electron_barrier_ev": 2.288, "hole_barrier_ev": 1.919, "r2scan_gap_at_one_k_point_ev": 1.709}, "mean_of_all_stacks": {"electron_barrier_ev": 2.219, "hole_barrier_ev": 1.988, "percent_with_a_gap": 100.0}, "partly_crystallised": false, "strongest_bragg_peak_of_the_cations": 0.233, "mean_atom_of_the_channel_faces": {"bonds_to_insulator_anions": 2.312, "bonds_to_insulator_cations": 0.312, "bonds_along_the_face": 0.0, "share_with_under_four_bonds": 0.0}, "largest_force_left_ev_angstrom": 0.078, "quench_ps": 13.8, "structure_from_learned_potential": {"lattice_angstrom": [[11.81, 0.0, 0.0], [0.0, 11.81, 0.0], [0.0, 0.0, 31.851]], "sites_fractional": [["In", 0.9833, 0.9917, 0.4466], ["In", 0.2209, 0.1842, 0.4605], ["In", 0.9985, 0.4858, 0.4608], ["In", 0.2306, 0.757, 0.4756], ["In", 0.4798, 0.9229, 0.4761], ["In", 0.7599, 0.2812, 0.4739], ["In", 0.5215, 0.5449, 0.4658], ["In", 0.7775, 0.7559, 0.4598], ["P", 0.1355, 0.3605, 0.4207], ["P", 0.388, 0.1001, 0.4221], ["P", 0.1266, 0.8622, 0.4133], ["P", 0.365, 0.6367, 0.4225], ["P", 0.6176, 0.3804, 0.4244], ["P", 0.856, 0.1415, 0.4181], ["P", 0.6254, 0.8687, 0.419], ["P", 0.884, 0.6171, 0.4144], ["In", 0.9981, 0.2509, 0.3714], ["In", 0.2528, 0.997, 0.3712], ["In", 0.9995, 0.746, 0.3681], ["In", 0.2526, 0.4995, 0.3733], ["In", 0.4958, 0.2454, 0.3749], ["In", 0.7433, 0.0024, 0.3719], ["In", 0.4962, 0.7486, 0.3713], ["In", 0.745, 0.4954, 0.372], ["P", 0.125, 0.125, 0.3244], ["P", 0.375, 0.375, 0.3244], ["P", 0.125, 0.625, 0.3244], ["P", 0.375, 0.875, 0.3244], ["P", 0.625, 0.125, 0.3244], ["P", 0.875, 0.375, 0.3244], ["P", 0.625, 0.625, 0.3244], ["P", 0.875, 0.875, 0.3244], ["In", 0.0, 0.0, 0.2781], ["In", 0.25, 0.25, 0.2781], ["In", 0.0, 0.5, 0.2781], ["In", 0.25, 0.75, 0.2781], ["In", 0.5, 0.0, 0.2781], ["In", 0.75, 0.25, 0.2781], ["In", 0.5, 0.5, 0.2781], ["In", 0.75, 0.75, 0.2781], ["P", 0.125, 0.375, 0.2317], ["P", 0.375, 0.125, 0.2317], ["P", 0.125, 0.875, 0.2317], ["P", 0.375, 0.625, 0.2317], ["P", 0.625, 0.375, 0.2317], ["P", 0.875, 0.125, 0.2317], ["P", 0.625, 0.875, 0.2317], ["P", 0.875, 0.625, 0.2317], ["In", 0.0, 0.25, 0.1854], ["In", 0.25, 0.0, 0.1854], ["In", 0.0, 0.75, 0.1854], ["In", 0.25, 0.5, 0.1854], ["In", 0.5, 0.25, 0.1854], ["In", 0.75, 0.0, 0.1854], ["In", 0.5, 0.75, 0.1854], ["In", 0.75, 0.5, 0.1854], ["P", 0.125, 0.125, 0.139], ["P", 0.375, 0.375, 0.139], ["P", 0.125, 0.625, 0.139], ["P", 0.375, 0.875, 0.139], ["P", 0.625, 0.125, 0.139], ["P", 0.875, 0.375, 0.139], ["P", 0.625, 0.625, 0.139], ["P", 0.875, 0.875, 0.139], ["In", 0.0057, 0.996, 0.0894], ["In", 0.2576, 0.2423, 0.0932], ["In", 0.9975, 0.503, 0.0925], ["In", 0.2449, 0.7579, 0.0898], ["In", 0.4954, 0.0025, 0.094], ["In", 0.7486, 0.2582, 0.0922], ["In", 0.509, 0.4969, 0.0904], ["In", 0.7535, 0.7452, 0.0909], ["P", 0.1312, 0.3735, 0.052], ["P", 0.3758, 0.1195, 0.0431], ["P", 0.1287, 0.8816, 0.0351], ["P", 0.3861, 0.637, 0.0451], ["P", 0.6451, 0.3887, 0.0398], ["P", 0.8864, 0.1405, 0.0475], ["P", 0.6211, 0.8778, 0.0481], ["P", 0.883, 0.6262, 0.0408], ["In", 0.0159, 0.2584, 0.9992], ["In", 0.2512, 0.0184, 0.9818], ["In", 0.0241, 0.7297, 0.9892], ["In", 0.2484, 0.5089, 0.0106], ["In", 0.5305, 0.235, 0.0063], ["In", 0.7402, 0.025, 0.0113], ["In", 0.4701, 0.7942, 0.9987], ["In", 0.8038, 0.4952, 0.9816], ["O", 0.5754, 0.9631, 0.7883], ["Ti", 0.1007, 0.6485, 0.5572], ["O", 0.6352, 0.9942, 0.7021], ["O", 0.103, 0.0679, 0.4842], ["Sc", 0.8669, 0.6265, 0.8817], ["Sc", 0.2363, 0.4453, 0.7482], ["Sc", 0.4402, 0.8528, 0.9025], ["O", 0.9734, 0.4863, 0.7331], ["Sc", 0.0416, 0.8332, 0.8807], ["Ti", 0.2341, 0.2743, 0.5558], ["O", 0.7907, 0.7451, 0.7107], ["O", 0.4504, 0.2316, 0.9489], ["O", 0.9235, 0.1827, 0.9129], ["O", 0.5709, 0.5013, 0.6919], ["O", 0.2492, 0.0932, 0.6741], ["O", 0.566, 0.8362, 0.5251], ["O", 0.9338, 0.75, 0.8437], ["O", 0.3562, 0.8853, 0.9608], ["O", 0.2824, 0.4311, 0.952], ["Ti", 0.8426, 0.5975, 0.7046], ["O", 0.7843, 0.6386, 0.9409], ["O", 0.1148, 0.3495, 0.5387], ["Sc", 0.1053, 0.1983, 0.7767], ["Sc", 0.104, 0.4829, 0.9263], ["O", 0.9904, 0.761, 0.7549], ["Ti", 0.6209, 0.4446, 0.8976], ["Sc", 0.7315, 0.4895, 0.803], ["O", 0.4902, 0.5953, 0.5292], ["O", 0.7918, 0.5623, 0.653], ["Sc", 0.849, 0.0245, 0.9117], ["O", 0.1235, 0.3164, 0.9048], ["O", 0.7944, 0.2803, 0.7022], ["Sc", 0.4406, 0.8576, 0.7859], ["O", 0.9929, 0.6557, 0.6785], ["O", 0.4782, 0.4864, 0.858], ["O", 0.9887, 0.7314, 0.9252], ["O", 0.026, 0.937, 0.8193], ["O", 0.0042, 0.1906, 0.6625], ["O", 0.4503, 0.522, 0.6153], ["Ti", 0.7361, 0.2896, 0.5841], ["O", 0.4687, 0.982, 0.6418], ["Sc", 0.7, 0.2307, 0.8281], ["O", 0.5867, 0.294, 0.874], ["Sc", 0.1755, 0.2515, 0.664], ["O", 0.4878, 0.0231, 0.8865], ["O", 0.9963, 0.99, 0.5707], ["O", 0.2739, 0.1525, 0.5238], ["O", 0.7053, 0.1387, 0.7743], ["O", 0.9945, 0.5426, 0.5942], ["O", 0.1453, 0.1671, 0.9693], ["O", 0.317, 0.9025, 0.4982], ["Sc", 0.6222, 0.5208, 0.6326], ["O", 0.4227, 0.707, 0.6823], ["O", 0.9317, 0.9531, 0.6489], ["Sc", 0.8884, 0.344, 0.8997], ["O", 0.1326, 0.5961, 0.9739], ["O", 0.6445, 0.1253, 0.9709], ["O", 0.1959, 0.5731, 0.6913], ["Sc", 0.0745, 0.8965, 0.6194], ["O", 0.8789, 0.8871, 0.4821], ["O", 0.2284, 0.8232, 0.7612], ["O", 0.2185, 0.5191, 0.8738], ["O", 0.8665, 0.9527, 0.7396], ["O", 0.1016, 0.813, 0.5215], ["O", 0.7663, 0.876, 0.8892], ["Sc", 0.3539, 0.5528, 0.5632], ["Sc", 0.2617, 0.6531, 0.8335], ["O", 0.153, 0.587, 0.7809], ["O", 0.8067, 0.3472, 0.8426], ["Sc", 0.4587, 0.3375, 0.8229], ["O", 0.3819, 0.6852, 0.8862], ["O", 0.6912, 0.2522, 0.533], ["O", 0.1637, 0.0385, 0.7635], ["Sc", 0.3596, 0.5526, 0.67], ["Sc", 0.7331, 0.7987, 0.9413], ["O", 0.181, 0.7939, 0.8473], ["O", 0.4566, 0.1707, 0.806], ["O", 0.6168, 0.3549, 0.7868], ["Sc", 0.9609, 0.3193, 0.7042], ["O", 0.4011, 0.6869, 0.7978], ["Ti", 0.4362, 0.3435, 0.6161], ["Sc", 0.0923, 0.1374, 0.9006], ["Sc", 0.347, 0.1072, 0.8541], ["Ti", 0.6253, 0.7019, 0.538], ["O", 0.3462, 0.2827, 0.8737], ["O", 0.9669, 0.4978, 0.8904], ["O", 0.0672, 0.4042, 0.6567], ["O", 0.2026, 0.5914, 0.6044], ["O", 0.8943, 0.2568, 0.581], ["O", 0.2407, 0.6375, 0.5261], ["Sc", 0.4892, 0.8665, 0.6873], ["O", 0.6918, 0.5616, 0.8654], ["O", 0.6081, 0.5986, 0.7887], ["Sc", 0.9544, 0.4006, 0.5548], ["Sc", 0.1828, 0.9798, 0.5315], ["O", 0.2232, 0.9543, 0.5927], ["O", 0.4537, 0.1902, 0.6148], ["O", 0.4008, 0.9564, 0.7306], ["Sc", 0.8306, 0.6146, 0.5903], ["Ti", 0.0109, 0.5076, 0.7873], ["O", 0.8941, 0.378, 0.4945], ["O", 0.7665, 0.8594, 0.8041], ["Sc", 0.2331, 0.9668, 0.7143], ["O", 0.7436, 0.394, 0.9301], ["O", 0.0145, 0.9843, 0.9049], ["Sc", 0.3786, 0.5251, 0.9079], ["O", 0.1214, 0.8523, 0.6847], ["Sc", 0.2905, 0.2606, 0.9343], ["O", 0.5306, 0.4987, 0.9367], ["Sc", 0.6978, 0.8797, 0.7461], ["Ti", 0.0844, 0.55, 0.6459], ["Sc", 0.5084, 0.6197, 0.7386], ["O", 0.9566, 0.3967, 0.9644], ["O", 0.019, 0.5739, 0.5175], ["O", 0.7986, 0.7331, 0.5413], ["O", 0.7347, 0.1495, 0.6201], ["O", 0.0083, 0.756, 0.59], ["Sc", 0.1988, 0.3509, 0.8477], ["O", 0.3297, 0.3659, 0.656], ["Ti", 0.1831, 0.9155, 0.8032], ["Sc", 0.9328, 0.8463, 0.6977], ["O", 0.5557, 0.7873, 0.7401], ["Sc", 0.5331, 0.6475, 0.8405], ["O", 0.8197, 0.9338, 0.9652], ["O", 0.6638, 0.6383, 0.4847], ["O", 0.2121, 0.2036, 0.6043], ["O", 0.3074, 0.3808, 0.7987], ["Sc", 0.1321, 0.7052, 0.7251], ["O", 0.3232, 0.9557, 0.8238], ["O", 0.3787, 0.5104, 0.7312], ["O", 0.6041, 0.3547, 0.6174], ["Sc", 0.9356, 0.8507, 0.5401], ["O", 0.2625, 0.088, 0.9123], ["O", 0.1644, 0.17, 0.8385], ["O", 0.5573, 0.2148, 0.7042], ["O", 0.6535, 0.6525, 0.593], ["Sc", 0.9118, 0.112, 0.6179], ["O", 0.1565, 0.297, 0.7267], ["O", 0.8867, 0.5583, 0.813], ["Sc", 0.8197, 0.1221, 0.7313], ["Sc", 0.6558, 0.9403, 0.8451], ["O", 0.5629, 0.7991, 0.9422], ["O", 0.7874, 0.4511, 0.5764], ["Sc", 0.6486, 0.3604, 0.7206], ["O", 0.3566, 0.3769, 0.5641], ["O", 0.0713, 0.3725, 0.8036], ["Sc", 0.586, 0.1137, 0.6535], ["Ti", 0.9197, 0.8406, 0.7972], ["O", 0.5361, 0.8182, 0.8491], ["O", 0.9532, 0.2007, 0.7534], ["Sc", 0.5385, 0.1032, 0.7542], ["Sc", 0.3305, 0.0653, 0.6207], ["O", 0.7133, 0.0957, 0.8724], ["Sc", 0.5739, 0.1505, 0.9131], ["O", 0.7597, 0.5013, 0.7379]]}, "structure_after_r2scan": {"lattice_angstrom": [[11.81, 0.0, 0.0], [0.0, 11.81, 0.0], [0.0, 0.0, 31.851]], "sites_fractional": [["In", 0.983, 0.991, 0.448], ["In", 0.2205, 0.1847, 0.4605], ["In", 0.9992, 0.4849, 0.4626], ["In", 0.2273, 0.7577, 0.476], ["In", 0.4821, 0.9229, 0.4754], ["In", 0.7592, 0.282, 0.4744], ["In", 0.5205, 0.5444, 0.4662], ["In", 0.7792, 0.7538, 0.4629], ["P", 0.1358, 0.3614, 0.4214], ["P", 0.3883, 0.1004, 0.4223], ["P", 0.125, 0.8624, 0.4136], ["P", 0.3645, 0.6379, 0.4232], ["P", 0.6172, 0.3809, 0.4245], ["P", 0.8565, 0.1417, 0.4189], ["P", 0.6285, 0.8667, 0.4195], ["P", 0.8846, 0.6167, 0.4157], ["In", 0.9982, 0.2511, 0.372], ["In", 0.2526, 0.9966, 0.3716], ["In", 0.9985, 0.7452, 0.3684], ["In", 0.2529, 0.5001, 0.3735], ["In", 0.4957, 0.2453, 0.375], ["In", 0.7441, 0.0024, 0.3724], ["In", 0.4972, 0.7489, 0.3719], ["In", 0.7456, 0.4964, 0.3727], ["P", 0.125, 0.125, 0.3244], ["P", 0.375, 0.375, 0.3244], ["P", 0.125, 0.625, 0.3244], ["P", 0.375, 0.875, 0.3244], ["P", 0.625, 0.125, 0.3244], ["P", 0.875, 0.375, 0.3244], ["P", 0.625, 0.625, 0.3244], ["P", 0.875, 0.875, 0.3244], ["In", 0.0, 0.0, 0.2781], ["In", 0.25, 0.25, 0.2781], ["In", 0.0, 0.5, 0.2781], ["In", 0.25, 0.75, 0.2781], ["In", 0.5, 0.0, 0.2781], ["In", 0.75, 0.25, 0.2781], ["In", 0.5, 0.5, 0.2781], ["In", 0.75, 0.75, 0.2781], ["P", 0.125, 0.375, 0.2317], ["P", 0.375, 0.125, 0.2317], ["P", 0.125, 0.875, 0.2317], ["P", 0.375, 0.625, 0.2317], ["P", 0.625, 0.375, 0.2317], ["P", 0.875, 0.125, 0.2317], ["P", 0.625, 0.875, 0.2317], ["P", 0.875, 0.625, 0.2317], ["In", 0.0, 0.25, 0.1854], ["In", 0.25, 0.0, 0.1854], ["In", 0.0, 0.75, 0.1854], ["In", 0.25, 0.5, 0.1854], ["In", 0.5, 0.25, 0.1854], ["In", 0.75, 0.0, 0.1854], ["In", 0.5, 0.75, 0.1854], ["In", 0.75, 0.5, 0.1854], ["P", 0.125, 0.125, 0.139], ["P", 0.375, 0.375, 0.139], ["P", 0.125, 0.625, 0.139], ["P", 0.375, 0.875, 0.139], ["P", 0.625, 0.125, 0.139], ["P", 0.875, 0.375, 0.139], ["P", 0.625, 0.625, 0.139], ["P", 0.875, 0.875, 0.139], ["In", 0.0044, 0.9967, 0.0895], ["In", 0.2527, 0.2461, 0.0924], ["In", 0.9983, 0.5009, 0.0916], ["In", 0.2438, 0.7577, 0.0897], ["In", 0.4937, 0.0034, 0.0941], ["In", 0.7469, 0.2598, 0.0921], ["In", 0.5069, 0.4981, 0.0903], ["In", 0.753, 0.7451, 0.0911], ["P", 0.1189, 0.3641, 0.0488], ["P", 0.3727, 0.1195, 0.0437], ["P", 0.1255, 0.8808, 0.0354], ["P", 0.3812, 0.6341, 0.0448], ["P", 0.642, 0.3896, 0.0396], ["P", 0.8825, 0.1395, 0.0477], ["P", 0.6157, 0.8739, 0.0487], ["P", 0.8795, 0.6256, 0.0412], ["In", 0.9978, 0.2477, 0.9915], ["In", 0.2483, 0.0168, 0.9838], ["In", 0.018, 0.7283, 0.9898], ["In", 0.2395, 0.505, 0.0114], ["In", 0.5271, 0.234, 0.0067], ["In", 0.7342, 0.0228, 0.0135], ["In", 0.4643, 0.7925, 0.9989], ["In", 0.795, 0.4959, 0.9825], ["O", 0.5685, 0.9608, 0.7899], ["Ti", 0.0987, 0.6502, 0.5587], ["O", 0.6296, 0.9915, 0.7037], ["O", 0.1034, 0.0691, 0.4847], ["Sc", 0.8578, 0.6254, 0.8818], ["Sc", 0.2273, 0.4427, 0.7494], ["Sc", 0.4327, 0.8505, 0.9032], ["O", 0.9676, 0.4832, 0.7345], ["Sc", 0.0315, 0.834, 0.8807], ["Ti", 0.2311, 0.2765, 0.5559], ["O", 0.7828, 0.7412, 0.7129], ["O", 0.4443, 0.2297, 0.9497], ["O", 0.9207, 0.1856, 0.9262], ["O", 0.5623, 0.499, 0.6937], ["O", 0.2389, 0.0902, 0.674], ["O", 0.5636, 0.8349, 0.5252], ["O", 0.9247, 0.7501, 0.8443], ["O", 0.3506, 0.8844, 0.9615], ["O", 0.2744, 0.4287, 0.9525], ["Ti", 0.8346, 0.5951, 0.7053], ["O", 0.7782, 0.6377, 0.9413], ["O", 0.1104, 0.3516, 0.5393], ["Sc", 0.0986, 0.1967, 0.7778], ["Sc", 0.0947, 0.4827, 0.9275], ["O", 0.9841, 0.7586, 0.7562], ["Ti", 0.6123, 0.4426, 0.8988], ["Sc", 0.7241, 0.4874, 0.8035], ["O", 0.4869, 0.5934, 0.5297], ["O", 0.7822, 0.5609, 0.6536], ["Sc", 0.8396, 0.0267, 0.9155], ["O", 0.1141, 0.3139, 0.906], ["O", 0.7876, 0.2741, 0.7032], ["Sc", 0.4337, 0.8557, 0.7876], ["O", 0.9826, 0.6539, 0.6795], ["O", 0.4698, 0.485, 0.8589], ["O", 0.9837, 0.7326, 0.9259], ["O", 0.0194, 0.9369, 0.8194], ["O", 0.999, 0.1913, 0.6626], ["O", 0.4427, 0.5241, 0.6167], ["Ti", 0.7289, 0.2896, 0.5845], ["O", 0.4609, 0.9811, 0.6436], ["Sc", 0.692, 0.2283, 0.8293], ["O", 0.5785, 0.2926, 0.8749], ["Sc", 0.1658, 0.2488, 0.6646], ["O", 0.483, 0.0218, 0.887], ["O", 0.9771, 0.9923, 0.575], ["O", 0.2742, 0.1572, 0.5235], ["O", 0.6985, 0.1351, 0.7758], ["O", 0.9876, 0.5449, 0.5942], ["O", 0.1444, 0.1639, 0.9698], ["O", 0.3195, 0.9016, 0.4973], ["Sc", 0.6121, 0.5224, 0.6345], ["O", 0.4183, 0.7058, 0.6835], ["O", 0.9241, 0.9565, 0.653], ["Sc", 0.8814, 0.3434, 0.9018], ["O", 0.1281, 0.5964, 0.9743], ["O", 0.6405, 0.1226, 0.9718], ["O", 0.1871, 0.5743, 0.6913], ["Sc", 0.0691, 0.904, 0.6213], ["O", 0.8766, 0.8898, 0.4838], ["O", 0.2228, 0.8219, 0.7617], ["O", 0.2111, 0.5164, 0.8743], ["O", 0.8594, 0.9472, 0.7424], ["O", 0.1, 0.8244, 0.5211], ["O", 0.758, 0.8781, 0.892], ["Sc", 0.3503, 0.554, 0.5643], ["Sc", 0.2542, 0.6513, 0.8345], ["O", 0.1466, 0.5858, 0.7816], ["O", 0.802, 0.341, 0.8447], ["Sc", 0.4515, 0.3362, 0.824], ["O", 0.3742, 0.6837, 0.8871], ["O", 0.6875, 0.2521, 0.5331], ["O", 0.1605, 0.0382, 0.7646], ["Sc", 0.3512, 0.5522, 0.6712], ["Sc", 0.7266, 0.7979, 0.9436], ["O", 0.1725, 0.7927, 0.8479], ["O", 0.4523, 0.1691, 0.8076], ["O", 0.6105, 0.353, 0.7879], ["Sc", 0.9532, 0.316, 0.7054], ["O", 0.3944, 0.6849, 0.7992], ["Ti", 0.43, 0.3429, 0.6172], ["Sc", 0.0891, 0.1344, 0.902], ["Sc", 0.3412, 0.1054, 0.8548], ["Ti", 0.6201, 0.7002, 0.5384], ["O", 0.339, 0.2813, 0.8747], ["O", 0.9582, 0.4966, 0.8909], ["O", 0.0584, 0.4049, 0.6573], ["O", 0.1967, 0.5881, 0.605], ["O", 0.8868, 0.2565, 0.5824], ["O", 0.239, 0.6443, 0.528], ["Sc", 0.4841, 0.8654, 0.6889], ["O", 0.684, 0.5587, 0.8662], ["O", 0.6014, 0.5966, 0.7897], ["Sc", 0.9493, 0.3978, 0.5564], ["Sc", 0.1893, 0.9778, 0.5297], ["O", 0.2152, 0.96, 0.5923], ["O", 0.4501, 0.1899, 0.6164], ["O", 0.3955, 0.9568, 0.7322], ["Sc", 0.8217, 0.6116, 0.5907], ["Ti", 0.0041, 0.5064, 0.7885], ["O", 0.8923, 0.3786, 0.4958], ["O", 0.7583, 0.8589, 0.8064], ["Sc", 0.2274, 0.9655, 0.7153], ["O", 0.7355, 0.3923, 0.9312], ["O", 0.0012, 0.9883, 0.9032], ["Sc", 0.3698, 0.5234, 0.909], ["O", 0.1132, 0.8514, 0.686], ["Sc", 0.2842, 0.2588, 0.9357], ["O", 0.5216, 0.4959, 0.9378], ["Sc", 0.6895, 0.8772, 0.7485], ["Ti", 0.0762, 0.55, 0.6466], ["Sc", 0.5, 0.6184, 0.7401], ["O", 0.9497, 0.4031, 0.9647], ["O", 0.0193, 0.5813, 0.5172], ["O", 0.7969, 0.7313, 0.5421], ["O", 0.7252, 0.1499, 0.6206], ["O", 0.0136, 0.7612, 0.5912], ["Sc", 0.1915, 0.3487, 0.8489], ["O", 0.3253, 0.3663, 0.6574], ["Ti", 0.176, 0.9135, 0.804], ["Sc", 0.9259, 0.8436, 0.6989], ["O", 0.5477, 0.7857, 0.7419], ["Sc", 0.5267, 0.6452, 0.8418], ["O", 0.8151, 0.9311, 0.9678], ["O", 0.6624, 0.6361, 0.4858], ["O", 0.2111, 0.2074, 0.6047], ["O", 0.2993, 0.3753, 0.7993], ["Sc", 0.1258, 0.7049, 0.7268], ["O", 0.3161, 0.9536, 0.8249], ["O", 0.3679, 0.5119, 0.7327], ["O", 0.5978, 0.3575, 0.618], ["Sc", 0.9332, 0.8534, 0.5416], ["O", 0.2561, 0.0849, 0.9121], ["O", 0.1566, 0.169, 0.8398], ["O", 0.5503, 0.2117, 0.7058], ["O", 0.6474, 0.6518, 0.5935], ["Sc", 0.9004, 0.1101, 0.6189], ["O", 0.1472, 0.2947, 0.727], ["O", 0.8788, 0.5561, 0.8141], ["Sc", 0.8121, 0.1173, 0.7327], ["Sc", 0.6484, 0.9402, 0.8474], ["O", 0.5561, 0.7968, 0.9425], ["O", 0.7828, 0.4493, 0.5762], ["Sc", 0.6418, 0.3566, 0.7217], ["O", 0.353, 0.3786, 0.5647], ["O", 0.0654, 0.3709, 0.8041], ["Sc", 0.5795, 0.1112, 0.655], ["Ti", 0.9117, 0.8424, 0.7974], ["O", 0.5294, 0.8164, 0.8502], ["O", 0.947, 0.196, 0.754], ["Sc", 0.53, 0.0996, 0.7554], ["Sc", 0.3253, 0.0662, 0.6214], ["O", 0.7096, 0.0973, 0.8747], ["Sc", 0.5678, 0.1493, 0.9144], ["O", 0.754, 0.4955, 0.7387]]}, "definitions": "The barrier for holes is the channel's valence edge less the insulator's, and that for electrons is the insulator's conduction edge less the channel's. By our own rule, the glass's valence edge passes over one filled level for every 20 anions, which in oxides usually puts it 0.2 to 0.7 eV under the highest, and with nitrogen can put it further. Its conduction edge passes over up to as many empty levels that are spread over fewer than ten atoms.", "run_times": ["r²SCAN and HSE06 on the channel's crystal in our DFT code (8 atoms): 28 s on 16 vCPUs (AMD EPYC).", "melt, quench and vibrations of the glass with PET-MAD, 6 runs (104 atoms): 1,713 to 5,032 s each on 4 vCPUs (AMD EPYC).", "r²SCAN relaxation of the glass in our DFT code, 6 runs (104 atoms): 136 to 363 s each on 16 vCPUs (AMD EPYC).", "levels of the glass in our DFT code, once with HSE06 and twice with dielectric-dependent PBE0, 6 runs (104 atoms): 237 to 515 s each on 16 vCPUs (AMD EPYC, Intel Xeon).", "melt and quench of the insulator on the channel with PET-MAD, 10 runs (243 atoms): 676 to 1,397 s each on 16 vCPUs (AMD EPYC, Intel Xeon).", "r²SCAN relaxation of the stack in our DFT code, 10 runs (243 atoms): 240 to 429 s each on 16 vCPUs (AMD EPYC, Intel Xeon)."]}